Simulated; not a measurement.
{"series": "The ions of IrL2 (L neutral), in the gas", "what_changes": "the ligand L", "about": "These values are gathered from the members' own records, and the series may have further members that aren't given here. A pair of members is compared in the methods that have both. The methods disagree on it if two put it in opposite orders, each by more than any stated margin, and it's otherwise too close to tell if one is within that margin. Signs are counted likewise. A percentage is null where the mean size is within the margin. Agreement between methods doesn't show that they're right.", "quantities": [{"quantity": "the vertical ionisation energy, in eV", "methods_and_checks": ["Single points in PySCF, in a triple-zeta basis with diffuse functions (quadruple zeta for CCSD(T)), on ωB97X-D3(BJ) structures, with a shared spin–orbit shift and, unless the value is vertical, zero-point energy. A member may never have been made. The check that follows covers only the members that are marked as within it. On 24 measured vertical ionisation energies of transition metals' compounds (d⁰ and d¹⁰ halides and oxides, metallocenes and two carbonyls), ωB97M-V is off by a mean of 0.22 eV (2.3%), which passes the limit of 5% that was set beforehand, as do its trends."], "members": [{"member": "Ir(C2H4)2 (L = C2H4, ethylene)", "ωB97M-V": 7.42, "PBE0-D3(BJ)": 7.41, "r²SCAN-D4": 7.47, "B2GP-PLYP-D3(BJ)": 7.65, "CCSD(T)": 7.64}, {"member": "Ir(CO)2 (L = CO, carbonyl)", "ωB97M-V": 8.36, "PBE0-D3(BJ)": 8.45, "r²SCAN-D4": 8.56, "B2GP-PLYP-D3(BJ)": 8.61, "CCSD(T)": 8.52}, {"member": "Ir(PF3)2 (L = PF3, trifluorophosphine)", "note": "In the reference determinant of B2GP-PLYP-D3(BJ), Ir(PF3)2⁺ at the neutral's structure is a mixture of spins (⟨S²⟩ is 0.20, against 0.00 for a pure singlet), which makes B2GP-PLYP-D3(BJ) less sure.", "ωB97M-V": 8.17, "PBE0-D3(BJ)": 8.23, "r²SCAN-D4": 8.18, "B2GP-PLYP-D3(BJ)": 8.35}], "agreement": {"margin": 0.05, "all methods": {"on_each_member's_sign": {"agree": 3, "disagree": 0}, "on_each_pair's_order": {"agree": 3, "disagree": 0}}, "PBE0-D3(BJ) against ωB97M-V": {"on_each_member's_sign": {"agree": 3, "disagree": 0}, "on_each_pair's_order": {"agree": 3, "disagree": 0}, "mean_difference": 0.0467, "mean_absolute_difference_as_percent_of_the_mean_size": 0.7, "mean_absolute_difference_in_changes_between_members_as_percent_of_their_mean_size": 10.6}, "r²SCAN-D4 against ωB97M-V": {"on_each_member's_sign": {"agree": 3, "disagree": 0}, "on_each_pair's_order": {"agree": 3, "disagree": 0}, "mean_difference": 0.0867, "mean_absolute_difference_as_percent_of_the_mean_size": 1.1, "mean_absolute_difference_in_changes_between_members_as_percent_of_their_mean_size": 20.2}, "B2GP-PLYP-D3(BJ) against ωB97M-V": {"on_each_member's_sign": {"agree": 3, "disagree": 0}, "on_each_pair's_order": {"agree": 3, "disagree": 0}, "mean_difference": 0.22, "mean_absolute_difference_as_percent_of_the_mean_size": 2.8, "mean_absolute_difference_in_changes_between_members_as_percent_of_their_mean_size": 7.4}, "CCSD(T) against ωB97M-V": {"on_each_member's_sign": {"agree": 2, "disagree": 0}, "on_each_pair's_order": {"agree": 1, "disagree": 0}, "mean_difference": 0.19, "mean_absolute_difference_as_percent_of_the_mean_size": 2.4, "mean_absolute_difference_in_changes_between_members_as_percent_of_their_mean_size": 6.4}}}, {"quantity": "the adiabatic ionisation energy, in eV", "methods_and_checks": ["Single points in PySCF, in a triple-zeta basis with diffuse functions (quadruple zeta for CCSD(T)), on ωB97X-D3(BJ) structures, with a shared spin–orbit shift and, unless the value is vertical, zero-point energy. A member may never have been made. Each ion has the lowest form that any start reached. Other isomers weren't searched for, and may lie lower. The check that follows covers only the members that are marked as within it. On 23 measured adiabatic ionisation energies of transition metals' compounds (small oxides, carbonyls, Cp compounds and three monofluorides), ωB97M-V is off by a mean of 0.22 eV (2.9%), which passes the limit of 5% that was set beforehand, as do its trends."], "members": [{"member": "Ir(C2H4)2 (L = C2H4, ethylene)", "note": "With the spin–orbit shift, which the relaxation lacks, the relaxed Ir(C2H4)2⁺ is 0.11 eV higher than at the neutral's structure, so it may not be the lowest form. The triplet of Ir(C2H4)2⁺ lies too close to its singlet to be sure of its spin.", "ωB97M-V": 7.59, "PBE0-D3(BJ)": 7.43, "r²SCAN-D4": 7.46, "B2GP-PLYP-D3(BJ)": 7.42, "CCSD(T)": 7.43}, {"member": "Ir(CO)2 (L = CO, carbonyl)", "note": "With the spin–orbit shift, which the relaxation lacks, the relaxed Ir(CO)2⁺ is 0.09 eV higher than at the neutral's structure, so it may not be the lowest form. The triplet of Ir(CO)2⁺ lies too close to its singlet to be sure of its spin.", "ωB97M-V": 8.48, "PBE0-D3(BJ)": 8.45, "r²SCAN-D4": 8.51, "B2GP-PLYP-D3(BJ)": 8.52, "CCSD(T)": 8.44}, {"member": "Ir(PF3)2 (L = PF3, trifluorophosphine)", "ωB97M-V": 7.51, "PBE0-D3(BJ)": 7.55, "r²SCAN-D4": 7.54, "B2GP-PLYP-D3(BJ)": 7.56}], "agreement": {"margin": 0.05, "all methods": {"on_each_member's_sign": {"agree": 3, "disagree": 0}, "on_each_pair's_order": {"agree": 2, "disagree": 1}}, "PBE0-D3(BJ) against ωB97M-V": {"on_each_member's_sign": {"agree": 3, "disagree": 0}, "on_each_pair's_order": {"agree": 2, "disagree": 1}, "mean_difference": -0.05, "mean_absolute_difference_as_percent_of_the_mean_size": 1.0, "mean_absolute_difference_in_changes_between_members_as_percent_of_their_mean_size": 20.6}, "r²SCAN-D4 against ωB97M-V": {"on_each_member's_sign": {"agree": 3, "disagree": 0}, "on_each_pair's_order": {"agree": 2, "disagree": 1}, "mean_difference": -0.0233, "mean_absolute_difference_as_percent_of_the_mean_size": 0.8, "mean_absolute_difference_in_changes_between_members_as_percent_of_their_mean_size": 16.5}, "B2GP-PLYP-D3(BJ) against ωB97M-V": {"on_each_member's_sign": {"agree": 3, "disagree": 0}, "on_each_pair's_order": {"agree": 2, "disagree": 1}, "mean_difference": -0.0267, "mean_absolute_difference_as_percent_of_the_mean_size": 1.1, "mean_absolute_difference_in_changes_between_members_as_percent_of_their_mean_size": 22.7}, "CCSD(T) against ωB97M-V": {"on_each_member's_sign": {"agree": 2, "disagree": 0}, "on_each_pair's_order": {"agree": 1, "disagree": 0}, "mean_difference": -0.1, "mean_absolute_difference_as_percent_of_the_mean_size": 1.2, "mean_absolute_difference_in_changes_between_members_as_percent_of_their_mean_size": 13.5}}}, {"quantity": "the adiabatic electron affinity, in eV", "methods_and_checks": ["Single points in PySCF, in a triple-zeta basis with diffuse functions (quadruple zeta for CCSD(T)), on ωB97X-D3(BJ) structures, with a shared spin–orbit shift and, unless the value is vertical, zero-point energy. A member may never have been made. Each ion has the lowest form that any start reached. Other isomers weren't searched for, and may lie lower. The check that follows covers only the members that are marked as within it. On 36 measured adiabatic electron affinities of transition metals' compounds (mostly oxides and carbonyls, with only two halides), ωB97M-V is off by a mean of 0.20 eV (9.8%), which passes the limit of 12% that was set beforehand, as do its trends."], "members": [{"member": "Ir(C2H4)2 (L = C2H4, ethylene)", "note": "In B2GP-PLYP-D3(BJ) the vertical affinity is above the adiabatic one, by up to 0.14 eV in electronic energy, which a method's own lowest structures and states couldn't give. These are single points on ωB97X-D3(BJ)'s, so at least one of the two values is poor there.", "ωB97M-V": 0.68, "PBE0-D3(BJ)": 0.79, "r²SCAN-D4": 0.82, "B2GP-PLYP-D3(BJ)": 0.94, "CCSD(T)": 0.97}, {"member": "Ir(CO)2 (L = CO, carbonyl)", "note": "ωB97M-V is 0.53 eV from CCSD(T) for this value, so the main value is unsure.", "ωB97M-V": 1.62, "PBE0-D3(BJ)": 2.04, "r²SCAN-D4": 2.26, "B2GP-PLYP-D3(BJ)": 2.37, "CCSD(T)": 2.15}, {"member": "Ir(PF3)2 (L = PF3, trifluorophosphine)", "ωB97M-V": 2.67, "PBE0-D3(BJ)": 2.7, "r²SCAN-D4": 2.73, "B2GP-PLYP-D3(BJ)": 2.97}], "agreement": {"margin": 0.05, "all methods": {"on_each_member's_sign": {"agree": 3, "disagree": 0}, "on_each_pair's_order": {"agree": 3, "disagree": 0}}, "PBE0-D3(BJ) against ωB97M-V": {"on_each_member's_sign": {"agree": 3, "disagree": 0}, "on_each_pair's_order": {"agree": 3, "disagree": 0}, "mean_difference": 0.187, "mean_absolute_difference_as_percent_of_the_mean_size": 11.3, "mean_absolute_difference_in_changes_between_members_as_percent_of_their_mean_size": 19.6}, "r²SCAN-D4 against ωB97M-V": {"on_each_member's_sign": {"agree": 3, "disagree": 0}, "on_each_pair's_order": {"agree": 3, "disagree": 0}, "mean_difference": 0.28, "mean_absolute_difference_as_percent_of_the_mean_size": 16.9, "mean_absolute_difference_in_changes_between_members_as_percent_of_their_mean_size": 29.1}, "B2GP-PLYP-D3(BJ) against ωB97M-V": {"on_each_member's_sign": {"agree": 3, "disagree": 0}, "on_each_pair's_order": {"agree": 3, "disagree": 0}, "mean_difference": 0.437, "mean_absolute_difference_as_percent_of_the_mean_size": 26.4, "mean_absolute_difference_in_changes_between_members_as_percent_of_their_mean_size": 24.6}, "CCSD(T) against ωB97M-V": {"on_each_member's_sign": {"agree": 2, "disagree": 0}, "on_each_pair's_order": {"agree": 1, "disagree": 0}, "mean_difference": 0.41, "mean_absolute_difference_as_percent_of_the_mean_size": 35.7, "mean_absolute_difference_in_changes_between_members_as_percent_of_their_mean_size": 25.5}}}, {"quantity": "the peak of the total cross section for ionisation by electrons, in Å²", "methods_and_checks": ["The binary-encounter-Bethe (BEB) model, on PySCF's Hartree–Fock orbitals with its threshold moved to DFT's ionisation energy, or on G₀W₀'s levels from ωB97X-D3(BJ). Both have core potentials beyond Ne. On 1 measured peak cross section of a transition metal's compound, BEB on Hartree–Fock's levels is off by 0.30 Å² (2.0%), but that is too few to judge."], "members": [{"member": "Ir(C2H4)2 (L = C2H4, ethylene)", "BEB on Hartree–Fock's levels": 17.2, "BEB on G₀W₀'s levels": 20.2}, {"member": "Ir(CO)2 (L = CO, carbonyl)", "BEB on Hartree–Fock's levels": 11.1, "BEB on G₀W₀'s levels": 13.3}, {"member": "Ir(PF3)2 (L = PF3, trifluorophosphine)", "BEB on Hartree–Fock's levels": 15.8, "BEB on G₀W₀'s levels": 19.1}], "agreement": {"BEB on G₀W₀'s levels against BEB on Hartree–Fock's levels": {"on_each_member's_sign": {"agree": 3, "disagree": 0}, "on_each_pair's_order": {"agree": 3, "disagree": 0}, "mean_difference": 2.83, "mean_absolute_difference_as_percent_of_the_mean_size": 19.3, "mean_absolute_difference_in_changes_between_members_as_percent_of_their_mean_size": 18.0}}}, {"quantity": "the mean static electronic polarisability, in Å³", "methods_and_checks": ["ωB97M-V without its VV10 term, in PySCF, with all electrons in x2c-TZVPPall and diffuse functions. The polarisability is the electronic part alone, from the dipole in small static fields. The check that follows covers only the members that are marked as within it. On 16 measured polarisabilities (of hydrides, halides, three metallocenes and OsO4), ωB97M-V is off by a mean of 0.31 Å³ (3.6%), which passes the limit of 6% that was set beforehand, as do its trends."], "members": [{"member": "Ir(C2H4)2 (L = C2H4, ethylene)", "ωB97M-V": 13.6}, {"member": "Ir(CO)2 (L = CO, carbonyl)", "ωB97M-V": 11.4}, {"member": "Ir(PF3)2 (L = PF3, trifluorophosphine)", "ωB97M-V": 13.2}]}]}